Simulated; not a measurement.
{"step": "SiH3CH3* → CH3* + SiH3*", "covered_by": "Cl*, 7 in the cell, or 7.2 a nm²", "face": "CsCl-type RuSi(110)", "about": "Part of a network of reactions for the thermal atomic layer deposition of RuSi on itself. The slab was cut from the crystal at rev-vdW-DF2's lattice (a = 2.931 Å), and is 6.3 Å thick, with its lowest 50% of atoms held and Ru and Si outermost. In rev-vdW-DF2 it had the lowest surface energy of 8 endings of 5 low-index faces that aren't polar, each in its smallest cell, at chemical potentials midway between those of the film's equilibria with its two neighbouring solids. In rev-vdW-DF2's tests of this slab with Cl, CO and an adatom, a finer k-mesh than the energies' moved an energy of adsorption by up to 0.03 eV (1.5%), a wider cell (where the site was the same) by 0.02 eV (1.1%), and more held layers by 0.04 eV (2.2%), where the percentages are of those energies' mean size. The film is taken to be this form of the crystal, though it may grow in another, or be amorphous.", "method": "Plane-wave PAW DFT in our DFT code. rev-vdW-DF2 made the structures and vibrations, from starts that learned potentials proposed, and r²SCAN+rVV10, optB88-vdW and RPBE are single points on those structures. optB88-vdW is close kin to rev-vdW-DF2, so their agreement shows little. RPBE has no dispersion, so it binds large fragments too weakly, to the slab and to each other. A star marks what is adsorbed. Energies are electronic, with no zero-point energy unless they say so. PET-MAD ran with D3 dispersion. The slab is Ru32Si32, with its lowest 32 atoms held, in a cell of 0.97 nm² by 25 Å, with a dipole correction. Its k-mesh is 2×2 shifted for structures and 3×3 for energies, which are extrapolated from a Gaussian smearing of 0.2 eV. Each energy had a search for lower electronic states. rev-vdW-DF2's also tested for a magnet, and the other methods have spin only where it found one. In a bond or a structure the slab's atoms are marked (s) and the layer's (l), and z is from the slab's highest atom under the layer alone. Atoms count as bonded within 1.22 times the sum of their covalent radii plus 0.1 Å, and hollows of different stacking aren't told apart. Wavenumbers are with the slab held still, so by the reduced mass the stretch of a bond to one of its atoms is too low, by up to about half where that atom is much the lighter. The layer is held still too, so the stretch of a heavy atom's bond to one of its light atoms can be several times too low. The layer's copies are spectators, and whatever the equation names is added to them. Every structure has that same count, which stay whole on the slab but are arranged anew, and its energy is taken against the layer alone, as its own search arranged it, which needn't be the lowest way. What is added can squeeze the spectators into the rest of a small cell, which can cost more than on a wide face at this coverage. Only a metal atom that is added, bare or in a complex, may bond to spectators, and not if one of its ligands is their like. Any other bond to one counts as another species, and so as another step. Whether such a layer would form, or last at a process's temperature, isn't tested here. Each reactant and product is at its lowest found, in a cell of its own with the whole layer. But SiH3CH3* was sought by landing the free molecule, so a lower form may lie behind a barrier. A path may pass through such a form, and the values still count from the given one.", "the_layer_alone_in_rev-vdW-DF2": {"copies_by_their_bonds": {"Cl to 1 Ru and 1 Si": 4, "Cl to 1 Ru": 1, "Cl to 2 Ru and 1 Si": 1, "Cl to 1 Si": 1}}, "search": "The learned potential PET-MAD began 18 scans and 40 guesses with the bonds half made, tried tops in 112 further arrangements of the spectators, and refined the lowest. DFT tried 2 of its lowest paths, and a lower one may exist. Moves between sites, of the spectators too, are taken to be faster than the step.", "known_errors": ["Against 15 barriers of small molecules on Ru, Rh, Ir and NiAl, derived from measurements (three are those of functionals that match molecular beams, one of them RPBE), the mean absolute error was 0.41 eV (46% of the mean size) in rev-vdW-DF2, 0.50 (55%) in r²SCAN+rVV10, 0.35 (39%) in optB88-vdW and 0.16 (18%) in RPBE. On average rev-vdW-DF2 put the 7 from the gas 0.56 eV (77%) too low, the 5 splittings on the surface 0.29 eV (31%) too low and the 3 recombinations 0.28 eV (22%) too high. In rev-vdW-DF2, 29 differences between them of over 0.2 eV (0.87 on average) were 58% off, and 86% had the right sign. So rev-vdW-DF2 missed our pass mark (0.2 eV and 25%, with differences under 50% off and 85% right in sign). RPBE met it. Trends between faces are barely tested. No measured case had a halogen, a precursor or a large ligand, or was on Mo or a silicide.", "That check is of clean faces. Among spectators only two values were checked, water's binding among O on Ru and CO's barrier to burning among O on Rh (with 0.44 of a layer, against the measured 0.5), and the mean absolute error was 0.18 eV (20% of the mean size) in rev-vdW-DF2, 0.33 (37%) in r²SCAN+rVV10, 0.18 (21%) in optB88-vdW and 0.27 (30%) in RPBE. These are too few for a pass.", "A lower arrangement may exist. A fragment that is no step's reactant has seldom had such a start.", "Of 161 random states and tops on covered faces, a search twice as long from another seed found one lower by over 0.1 eV for 29 (18%), by 1.12 eV at most, and only a higher one for 25. It found one for 1 of the 2 that had none.", "In 14 random cases with no spin in the narrower cells, VASP's r²SCAN+rVV10 gave the saddles' heights over their two ends within 0.008 eV of this program's on average (1.0% of their mean size), and 0.04 eV at worst."], "outcome": "The top is a saddle that was converged on DFT's forces, with a negative curvature along its mode. DFT relaxations from its two sides gave the structures before and after it. Those could stop at 0.05 eV/Å, so either may be a shelf and no true minimum.", "top_above_the_reactants_eV": {"covered": {"rev-vdW-DF2": 1.52, "r²SCAN+rVV10": 1.61, "optB88-vdW": 1.54, "RPBE": 1.74, "range": "0.22 eV, 14% of their mean size (0.09 eV without RPBE)"}, "clean": {"rev-vdW-DF2": 1.39, "r²SCAN+rVV10": 1.45, "optB88-vdW": 1.36, "RPBE": 1.49}}, "top_above_the_free_molecule_eV": {"covered": {"rev-vdW-DF2": 0.51, "r²SCAN+rVV10": 0.55, "optB88-vdW": 0.65, "RPBE": 2.01, "range": "1.50 eV, 161% of their mean size (0.14 eV without RPBE)", "signs": "agree"}, "clean": {"rev-vdW-DF2": -0.26, "r²SCAN+rVV10": -0.41, "optB88-vdW": -0.11, "RPBE": 0.6}}, "top_above_the_products_eV": {"covered": {"rev-vdW-DF2": 0.89, "r²SCAN+rVV10": 0.99, "optB88-vdW": 1.12, "RPBE": 1.13, "range": "0.24 eV, 23% of their mean size (0.23 eV without RPBE)"}, "clean": {"rev-vdW-DF2": 0.7, "r²SCAN+rVV10": 0.64, "optB88-vdW": 0.72, "RPBE": 0.71}}, "reaction_energy_eV": {"covered": {"rev-vdW-DF2": 0.63, "r²SCAN+rVV10": 0.62, "optB88-vdW": 0.42, "RPBE": 0.61, "range": "0.21 eV, 37% of their mean size (0.21 eV without RPBE)", "signs": "agree"}, "clean": {"rev-vdW-DF2": 0.69, "r²SCAN+rVV10": 0.81, "optB88-vdW": 0.63, "RPBE": 0.78}}, "rise_of_the_top_from_the_clean_face_eV": {"rev-vdW-DF2": 0.77, "r²SCAN+rVV10": 0.96, "optB88-vdW": 0.76, "RPBE": 1.4, "range": "0.64 eV, 66% of their mean size (0.20 eV without RPBE)", "signs": "agree"}, "entrance": "PET-MAD pressed the molecule through the layer onto the slab and lifted it off in several ways, and DFT relaxed only the highest point of the lowest one or two, with the height of its centre held and springs that keep its bonds from stretching far, which can raise it. A point whose layer then moved by over 0.8 Å is passed over, so the easiest way in may be lower. It lay 1.9 Å from the slab, and at -0.36 eV against the free molecule in rev-vdW-DF2. So no clear barrier over the gas was seen, but the potential may hide one further in. The layer moved by up to 0.7 Å in that relaxation, so a point further in may lie higher.", "rates": {"about": "By transition-state theory, at kT/h over the highest in free energy of the top and the two sides, with no tunnelling, diffusion or count of equivalent paths. Where two fragments meet, a constant is per site, and is to be multiplied by both coverages. The adsorbate's atoms vibrate harmonically on a rigid slab, with imaginary modes and those under 50 cm⁻¹ raised to that, which understates the entropy of what is loosely bound. They leave out the layer's own vibrations and the entropy of its arrangements.", "°C": [200, 300, 400], "forward": {"rev-vdW-DF2_zero_point_change_to_the_top_eV": -0.07, "rev-vdW-DF2_prefactor_over_the_top_at_300_°C_per_s": "1.9e+12", "log10_rate_constant_per_s": {"rev-vdW-DF2": [-3.3, -0.5, 1.4], "r²SCAN+rVV10": [-4.2, -1.3, 0.8], "optB88-vdW": [-3.4, -0.7, 1.3], "RPBE": [-5.6, -2.4, -0.2], "range": [2.3, 1.9, 1.6], "range_without_RPBE": [0.9, 0.8, 0.6]}}, "backward": {"rev-vdW-DF2_zero_point_change_to_the_top_eV": -0.05, "rev-vdW-DF2_prefactor_over_the_top_at_300_°C_per_s": "1.7e+12", "log10_rate_constant_per_s": {"rev-vdW-DF2": [3.2, 4.8, 5.9], "r²SCAN+rVV10": [2.2, 4.0, 5.2], "optB88-vdW": [0.8, 2.8, 4.2], "RPBE": [0.7, 2.7, 4.2], "range": [2.5, 2.1, 1.7], "range_without_RPBE": [2.4, 2.0, 1.7]}}, "from_the_gas": {"about": "Of an ideal gas that is trapped at every collision, and then either leaves or takes this step, on 15 sites a nm². It assumes a free way to where the path begins, which may be a ready hole in the layer, so the real chance may be orders of magnitude lower.", "collisions_per_site_and_s_at_10_Pa": [12000.0, 11000.0, 10000.0], "log10_chance_per_collision_if_the_way_in_is_free": {"rev-vdW-DF2": [-10.3, -9.3, -8.5], "r²SCAN+rVV10": [-10.7, -9.6, -8.8], "optB88-vdW": [-11.8, -10.5, -9.6], "RPBE": [-26.2, -22.4, -19.7], "range": [15.9, 13.1, 11.2], "range_without_RPBE": [1.5, 1.2, 1.1]}}}, "in_rev-vdW-DF2": {"apart": {"SiH3CH3*": "Si to 2 Ru; H to 1 Ru (×2)", "CH3*": "C to 1 Si", "SiH3*": "Si to 2 Ru and 1 Si; H to 1 Ru"}, "along_the_path": {"before": {"eV_against_the_top_on_the_structures_mesh": -1.24, "parting_C1–Si5_Å": 1.87, "bonded": "Si to 2 Ru; H to 1 Ru (×2)"}, "top": {"eV_against_the_top_on_the_structures_mesh": 0.0, "parting_C1–Si5_Å": 2.45, "bonded": "C to 1 Si; Si to 2 Ru and 2 Si; H to 1 Ru (×2)"}, "after": {"eV_against_the_top_on_the_structures_mesh": -0.56, "parting_C1–Si5_Å": 3.37, "bonded": "C to 1 Si; Si to 2 Ru and 1 Si; H to 1 Ru (×2)"}}, "at_the_top": {"bonds_to_the_slab_Å": {"C1–Si(s)": [1.98], "Si5–Ru(s)": [2.31, 2.35], "Si5–Si(s)": [2.58, 2.88], "H6–Ru(s)": [1.64], "H8–Ru(s)": [1.73]}, "own_bonds_Å": {"C1–H2": 1.1, "C1–H3": 1.1, "C1–H4": 1.1, "Si5–H7": 1.48, "Si5–H8": 1.71}, "bader_charge_e": 0.05, "bader_charges_e": {"C1": -0.79, "H2": 0.04, "H3": 0.06, "H4": 0.1, "Si5": 1.7, "H6": -0.13, "H7": -0.59, "H8": -0.35}, "work_function_eV": {"the_layer_alone": 5.92, "with_it": 5.52}, "wavenumbers_cm-1": "50i 172 199 237 242 358 445 474 529 533 634 662 695 752 1088 1226 1354 1390 1591 1867 2207 2902 2945 3005", "to_the_nearest_spectators_Å": ["H8–Cl(l) 2.36", "H4–Cl(l) 2.48", "H6–Cl(l) 2.67"], "structure_Å": "C1 0.00 0.00 2.14; H2 -0.83 -0.24 2.82; H3 0.43 0.98 2.39; H4 0.73 -0.79 2.39; Si5 -2.08 0.96 1.26; H6 -3.29 -0.59 1.14; H7 -2.50 1.29 2.64; H8 -1.16 2.37 1.02; Si(s) -0.06 -0.23 0.17; Si(s) -3.77 2.16 -0.72; Ru(s) -2.97 -0.32 -0.44; Ru(s) -1.14 1.94 -0.65; Cl(l) 0.34 4.04 1.76; Cl(l) 1.86 -2.81 1.50; Cl(l) -4.81 -2.69 1.80"}}, "notes": ["In RPBE the reactant lies above the free molecule at this structure, so barriers and rates from that state mean little there."], "doubts": ["Some of these results are doubtful; see the notes after them."], "notes_on_the_results": {"doubts": ["On PET-MAD 20 of 40 starts of SiH3CH3* on the clean face broke up, so it may split as it lands. Its state is only the lowest that stayed whole.", "CH3*, with the layer, moves an atom of the slab by about 0.81 Å, so it doesn't simply lie on the face as that was cut.", "The top, with the layer, moves an atom of the slab by about 0.86 Å, so it doesn't simply lie on the face as that was cut."]}, "run_times": ["a search for a fragment's layers with the learned potential PET-MAD (80 atoms): 1,948 s on 16 vCPUs (AMD EPYC).", "anneals by molecular dynamics, and relaxations with a learned potential, and not DFT (71 atoms): 162 s on one shared H100.", "relaxations with a learned potential, and not DFT (71 atoms): 2 s on one shared H100.", "rev-vdW-DF2 relaxation of a slab in our DFT code, 5 runs (71 atoms): 51 to 120 s each on 16 vCPUs (AMD EPYC, Intel Xeon).", "rev-vdW-DF2 single point on a slab in our DFT code, with a search for lower electronic states, 4 runs (71 to 79 atoms): 20 to 312 s each on 16 vCPUs (AMD EPYC, Intel Xeon).", "a search for a fragment's poses with the learned potential PET-MAD (72 atoms): 350 s on 16 vCPUs (AMD EPYC).", "a search for a step's saddles with the learned potential PET-MAD, 2 runs (72 to 79 atoms): 1,031 to 1,596 s each on 16 vCPUs (AMD EPYC).", "a search for a fragment's poses among spectators with the learned potential PET-MAD (79 atoms): 933 s on 16 vCPUs (AMD EPYC).", "rev-vdW-DF2 search for a saddle and its ends in our DFT code, with the learned potential PET-MAD choosing the steps (79 atoms): 1,393 s on 16 vCPUs (Intel Xeon).", "r²SCAN+rVV10 single point on a slab in our DFT code, with a search for lower electronic states, 2 runs (71 to 79 atoms): 83 to 311 s each on 16 vCPUs (AMD EPYC, Intel Xeon).", "optB88-vdW single point on a slab in our DFT code, with a search for lower electronic states, 2 runs (71 to 79 atoms): 33 to 127 s each on 16 vCPUs (AMD EPYC, Intel Xeon).", "RPBE single point on a slab in our DFT code, with a search for lower electronic states, 2 runs (71 to 79 atoms): 23 to 80 s each on 16 vCPUs (AMD EPYC, Intel Xeon).", "rev-vdW-DF2 force constants of an adsorbate by finite differences in our DFT code, 2 runs (79 atoms): 326 to 584 s each on 16 vCPUs (Intel Xeon)."]}